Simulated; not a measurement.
{"formula": "V3MnIr4", "space_group": "Cmmm", "property": "magnetic ground state among collinear orders", "method": {"name": "r²SCAN", "program": "dft", "known_error": "On metals of V to Ni other than oxides and halides in our tests, it told rightly whether a magnet has a net moment or is an antiferromagnet in 82 of 96, made strong magnets' net moments 14% too large on average, and gave moments to 13 of 22 that have no magnetic order. Its competing phases and elements may have used any of our builds. Put on one zero, their energies agreed within 0.13 meV per atom in nine of ten, but about one magnetic run in fifty ended in another state."}, "notes": ["The moments are spins alone, and a site's is that within a sphere whose radius is about 0.4 of its atom's shortest bond.", "A label such as V1 counts that element's sites, in the structure's order.", "The values with spin–orbit coupling rest on a further run, with no atom moved and the spins started along c. All the others leave it out.", "Moments that are too large can reverse the polarisation's sign, as they do in iron.", "In our tests r²SCAN made most magnetic metals' net moments too large, a few by over half. A weak moment can be several times too large, and even a large one may not be real."], "caution": "Some of these results are doubtful; see the notes after them.", "structure": {"cell": {"a": 7.156, "b": 7.81, "c": 3.932}, "sites": [["V", "2a", 0, 0, 0], ["V", "4j", 0, 0.2725, 0.5], ["Mn", "2b", 0.5, 0, 0], ["Ir", "4e", 0.25, 0.25, 0], ["Ir", "4h", 0.2305, 0, 0.5]], "relaxed_in": "r²SCAN", "starting_structure": "a calculated one, made by putting other elements into a structure from the Materials Project or the Crystallography Open Database and relaxing it with the learned potential PET-OMat"}, "values": {"magnetic_order": "ferrimagnetic", "kind_of_order_is_decided_in_this_method": true, "net_moment_μB_per_formula_unit": 0.5, "magnetisation_T": 0.053, "site_moments_μB": {"V1": -0.39, "V2": -1.14, "Mn": 3.27, "Ir2": 0.08}, "spin_polarisation_at_fermi_level_percent": -21, "with_spin_orbit": {"sizes_of_spin_moments_μB": {"V": {"from": 0.33, "to": 1.12}, "Mn": 3.27}, "net_spin_moment_μB_per_formula_unit": 0.61}, "without_it_on_the_same_k_points": {"sizes_of_spin_moments_μB": {"V": {"from": 0.35, "to": 1.13}, "Mn": 3.28}, "net_spin_moment_μB_per_formula_unit": 0.59}, "list_of_orders": [{"order": "parallel spins on Mn with V1 and V2 opposed", "energy_meV_per_magnetic_atom": 0}, {"order": "spins opposed in none of the Mn–Mn pairs at 3.93 Å, all at 5.30 Å and none at 7.16 Å", "energy_meV_per_magnetic_atom": 24}, {"order": "spins opposed in none of the Mn–Mn pairs at 3.93 Å, half at 5.30 Å and none at 7.16 Å", "energy_meV_per_magnetic_atom": 24}, {"order": "spins opposed in none of the Mn–Mn pairs at 3.93 Å, half at 5.30 Å and all at 7.16 Å", "energy_meV_per_magnetic_atom": 41}, {"order": "spins opposed in all of the Mn–Mn pairs at 3.93 Å, none at 5.30 Å and none at 7.16 Å", "energy_meV_per_magnetic_atom": 114}]}, "ground_state": {"method": "r²SCAN", "program": "dft", "energy_above_hull_meV_per_atom": 29}, "notes_on_the_results": {"notes": ["By their coarse meshes of k-points, the list's energies can be several meV off.", "The polarisation is averaged over about 0.1 eV, and is negative since it favours the minority spin.", "Spins are opposed in all of the Mn–V2 pairs at 2.65 Å and in none of the V2–V2 pairs at 3.55 Å.", "This is the lowest state found from eight collinear starts. The list's distances and energies, per magnetic atom, are from rougher runs with fewer k-points, on the structure relaxed from parallel spins. With the two compared states relaxed and with the full k-points, the best other state whose large spins aren't parallel lies 21 meV per magnetic atom higher. The list leaves out further states, from +119 up. The atoms that count as magnetic here are 2/3 of the V and all of the Mn."]}}